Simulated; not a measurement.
{"formula": "SiP2", "space_group": "Pa-3", "property": "relaxed structure and ground state", "method": {"name": "RPBE", "program": "dft", "in_general": "The crystal is relaxed with density functional theory in a plane-wave PAW code, using RPBE, a GGA functional, with spin. DFT starts from a learned potential's guess (PET-MAD or PET-OMat) where that lies near the starting structure, and from the starting structure too where the guess goes far. A few collinear magnetic orders are tried wherever a moment survives, and the relaxation keeps the starting symmetry unless such an order lowers it. All this is at 0 K, for perfectly ordered crystals, without zero-point energy, spin–orbit coupling, a Hubbard U or long-range dispersion forces."}, "values": {"volume_Å3_per_atom": 16.05, "density_g_per_cm3": 3.11, "formation_energy_eV_per_atom": -0.08, "band_gap_eV": 0.0, "magnetic_order": "none"}, "structure": {"cell": {"a": 5.774}, "sites": [["Si", "4a", 0, 0, 0], ["P", "8c", 0.3911, 0.3911, 0.3911]], "relaxed_in": "RPBE", "starting_structure": "a measured one from the Crystallography Open Database", "before_relaxation": {"space_group": "Pa-3", "cell": {"a": 5.691}, "sites": [["Si", "4a", 0, 0, 0], ["P", "8c", 0.3906, 0.3906, 0.3906]]}}, "measured": ["Measured at an unlisted temperature: a = 5.691 Å (Zeitschrift für Kristallographie 167, 1, 1984; COD 8104412). The relaxed volume is 4.4% larger. In the measured cell, the relaxed fractional coordinates put every atom within 0.01 Å of its measured place."], "notes_on_the_results": {"notes": ["Relaxed SiP₂: space group Pa-3, 12 atoms in the primitive cell, 16.05 Å³ per atom, 3.11 g/cm³", "Neighbours: Si has 6 P at 2.43 Å [SiP₆ octahedron, angles 86 to 94°]. P has 1 P at 2.18 Å and 3 Si at 2.43 Å.", "Formation energy: −0.080 eV per atom, from Si (space group Fd-3m) and black P (space group Cmce; measured enthalpies start from red P or else from white P, which lies higher).", "Magnetism: no moments survive from a start with parallel spins.", "Band gap (RPBE): none, so it is a metal. Its electrons could fill whole bands, but these overlap the next by at least 0.74 eV. The density of states at the Fermi level, averaged over about 0.1 eV, is 0.14 per eV per atom."]}, "run_times": {"this_calculation": ["RPBE single point, 4 runs (12 atoms): from 4 s (54 k-points, spin-polarised) to 6 s (432 k-points) on 4 vCPUs (AMD EPYC), summing to 19 s.", "RPBE relaxation (12 atoms, 250 k-points, 5 steps): 7 s on 4 vCPUs (AMD EPYC).", "RPBE single point with band energies (12 atoms, 250 k-points, bands at 69 k-points): 6 s on 4 vCPUs (AMD EPYC).", "Together these used 2.1 vCPU-minutes."]}}